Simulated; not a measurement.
{"fragment": "CH2CNCCH", "formula": "C4H3N", "face": "CoSi₂(110)", "about": "Part of a network of reactions for the thermal atomic layer deposition of CoSi2 on itself. The slab was cut from the crystal at rev-vdW-DF2's lattice (a = 5.349 Å), and is 7.6 Å thick, with its lowest 60% of atoms held and Co and Si outermost. In rev-vdW-DF2 its surface energy is 16% above that of the lowest face that was tried, (111), at chemical potentials midway between those of the film's equilibria with its two neighbouring solids. In rev-vdW-DF2's tests of this slab with Cl, CO and an adatom, a finer k-mesh than the energies' moved an energy of adsorption by up to 0.03 eV (1.8%), a wider cell (where the site was the same) by 0.02 eV (1.3%), and more held layers by 0.03 eV (1.8%), where the percentages are of those energies' mean size.", "method": "Plane-wave PAW DFT. rev-vdW-DF2 made the structures and vibrations, from starts that learned potentials proposed, and r²SCAN+rVV10, optB88-vdW and RPBE are single points on those structures. optB88-vdW is close kin to rev-vdW-DF2, so their agreement shows little, and RPBE has no dispersion, so it binds large fragments too weakly. A star marks what is adsorbed. Each fragment is alone in its cell on a clean face, where a film that grows is crowded and rough. Energies are electronic, with no zero-point energy unless they say so. The slab is Co30Si60, with its lowest 54 atoms held, in a cell of 1.21 nm² by 22.5 Å, with a dipole correction. Its k-mesh is 2×2 shifted for structures and 3×3 shifted for energies, which are extrapolated from a Gaussian smearing of 0.2 eV. Each energy had a search for lower electronic states. rev-vdW-DF2's also tested for a magnet, and the other methods have spin only where it found one. Free molecules and solids were relaxed in rev-vdW-DF2 too, in cells and meshes of their own, and each method has one cutoff for them and the slab. Atoms count as bonded within 1.22 times the sum of their covalent radii plus 0.1 Å, and hollows of different stacking aren't told apart. Wavenumbers are with the slab held still, so by the reduced mass the stretch of a bond to one of its atoms is too low, by up to about half where that atom is much the lighter.", "search": "The learned potential PET-MAD relaxed 112 starts, which were made by docking it at random sites. It then tried 96 changes to the lowest. Another learned potential relaxed 144 more starts. DFT relaxed 5 of the proposed structures.", "known_errors": ["Against 9 binding energies of H, O and small molecules on Ru, Rh and Ir, derived from measurements, the mean absolute error was 0.33 eV (29% of the mean size) in rev-vdW-DF2, 0.49 (43%) in r²SCAN+rVV10, 0.33 (29%) in optB88-vdW and 0.29 (25%) in RPBE. In rev-vdW-DF2, all of them were too strong. RPBE's error is mostly that of NH₃ and two alkanes, which it binds too weakly or not at all. In rev-vdW-DF2, 7 differences between them of over 0.2 eV (0.61 on average) were 25% off, and 100% had the right sign. So rev-vdW-DF2 missed our pass mark (0.2 eV and 25%, with differences under 50% off and 85% right in sign). Trends between faces are barely tested. No measured case had a halogen, a precursor or a large ligand, or was on Mo or a compound.", "A random 75 early fragments were searched again, about three times as hard and from another seed. In rev-vdW-DF2 that found a state over 0.1 eV lower (3% of a mean formation energy) in 6 of them, by at most 0.8 eV. The larger ones among them had had about 50 to 65 starts on PET-MAD, where later ones have 112."], "first_starts_that_became_something_else_on_PET-MAD": {"CH2CNCC* + H*": 2}, "adsorption_energy_eV": {"reaction": "CH2CNCCH(g) → CH2CNCCH*", "rev-vdW-DF2": -4.13, "r²SCAN+rVV10": -4.66, "optB88-vdW": -3.96, "RPBE": -2.6, "range": "2.06 eV, 54% of their mean size (0.70 eV without RPBE)", "signs": "agree"}, "formation_energy_eV": {"reaction": "4 CH4(g) + NH3(g) → CH2CNCCH* + 8 H2(g)", "rev-vdW-DF2": 5.24, "r²SCAN+rVV10": 5.7, "optB88-vdW": 5.28, "RPBE": 7.05, "range": "1.81 eV, 31% of their mean size (0.46 eV without RPBE)", "signs": "agree"}, "desorption": {"about": "Whole, by detailed balance with an ideal gas, assuming that every collision sticks with no barrier, on 15 sites a nm². It may react sooner. The adsorbate's atoms vibrate harmonically on a rigid slab, with imaginary modes and those under 50 cm⁻¹ raised to that, which understates the entropy of what is loosely bound.", "°C": [200, 300, 400], "rev-vdW-DF2_zero_point_change_on_adsorbing_eV": 0.12, "free_energy_of_adsorption_at_10_Pa_eV": {"rev-vdW-DF2": [-2.49, -2.15, -1.81], "r²SCAN+rVV10": [-3.01, -2.67, -2.34], "optB88-vdW": [-2.31, -1.97, -1.64], "RPBE": [-0.96, -0.62, -0.28]}, "log10_rate_constant_per_s": {"rev-vdW-DF2": [-22.5, -14.9, -9.7], "r²SCAN+rVV10": [-28.1, -19.5, -13.6], "optB88-vdW": [-20.6, -13.4, -8.3], "RPBE": [-6.2, -1.5, 1.8], "range": [21.9, 18.0, 15.4], "range_without_RPBE": [7.5, 6.1, 5.3]}}, "in_rev-vdW-DF2": {"bonded": "C to 1 Co and 1 Si (×2); C to 1 Si; N to 1 Si; C to 1 Co", "bonds_to_the_slab_Å": {"C1–Si(s)": [1.9], "C1–Co(s)": [2.0], "C3–Si(s)": [1.96], "N4–Si(s)": [1.91], "C5–Si(s)": [1.91], "C5–Co(s)": [2.02], "C6–Co(s)": [2.12]}, "own_bonds_Å": {"C1–H2": 1.09, "C1–C3": 1.45, "C3–N4": 1.32, "N4–C5": 1.45, "C5–C6": 1.41, "C6–H7": 1.09, "C6–H8": 1.09}, "bader_charge_e": -2.56, "bader_charges_e": {"C1": -0.82, "H2": 0.08, "C3": 0.01, "N4": -1.37, "C5": -0.43, "C6": -0.12, "H7": 0.05, "H8": 0.05}, "work_function_eV": {"clean": 5.09, "with_it": 4.72}, "d_band_centre_of_the_bonded_atoms_when_clean_eV": -1.17, "largest_move_of_a_slab_atom_Å": 0.26, "wavenumbers_cm-1": "205 228 310 334 353 415 460 506 549 583 643 722 771 845 877 1011 1064 1094 1275 1389 1442 3028 3038 3115", "poses_and_their_eV_above_it_on_the_structures_mesh": [["C to 1 Co and 1 Si (×2); C to 1 Si; N to 1 Si; C to 1 Co", 0.0], ["C to 1 Co and 1 Si (×2); C to 1 Si; N to 1 Si; C to 1 Co", 0.02], ["C to 2 Si; C to 1 Co and 1 Si (×2); N to 1 Si; C to 1 Co", 0.25], ["C to 1 Co and 1 Si (×2); C to 1 Co (×2)", 0.58], ["C to 1 Co and 1 Si (×2); C to 1 Si (×2); N to 1 Si", 0.73]], "structure_Å": "C1 0.00 0.00 1.42; H2 -0.42 -0.35 2.37; C3 0.37 1.39 1.22; N4 1.61 1.86 1.18; C5 2.82 1.08 1.34; C6 3.82 1.68 2.12; H7 3.59 2.57 2.71; H8 4.66 1.08 2.48; Co(s) -1.34 0.12 -0.05; Si(s) 0.66 -1.25 0.16; Si(s) -0.74 2.43 -0.01; Si(s) 1.98 3.26 -0.06; Co(s) 4.03 2.02 0.04; Si(s) 3.20 -0.30 0.09"}, "run_times": ["a search for a fragment's poses with the learned potential PET-MAD (98 atoms): 996 s on 16 vCPUs (AMD EPYC).", "relaxations with a learned potential, and not DFT (98 atoms): 30 s on one shared H100.", "rev-vdW-DF2 relaxation of a slab, 6 runs (90 to 98 atoms): 25 to 179 s each on 16 vCPUs (AMD EPYC, Intel Xeon).", "rev-vdW-DF2 single point on a slab, with a search for lower electronic states, 3 runs (90 to 98 atoms): 28 to 272 s each on 16 vCPUs (AMD EPYC).", "r²SCAN+rVV10 single point on a slab, with a search for lower electronic states, 2 runs (90 to 98 atoms): 234 to 420 s each on 16 vCPUs (Intel Xeon).", "optB88-vdW single point on a slab, with a search for lower electronic states, 2 runs (90 to 98 atoms): 46 to 158 s each on 16 vCPUs (Intel Xeon).", "RPBE single point on a slab, with a search for lower electronic states, 2 runs (90 to 98 atoms): 45 to 50 s each on 16 vCPUs (AMD EPYC, Intel Xeon).", "rev-vdW-DF2 force constants of an adsorbate by finite differences in the DFT code, 2 runs (98 atoms): 473 to 520 s each on 16 vCPUs (Intel Xeon)."]}